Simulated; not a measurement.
{"formula": "KNa2P3O9", "space_group": "P-1", "property": "point defect", "of": {"defect": "Ca on Na's site", "site": ["Na", "2i", 0.2274, 0.9273, 0.8294]}, "method": {"name": "HSE06 supercell at one k-point, with the atoms held where r²SCAN left them after a search in PBEsol, and corrected for its size", "program": "VASP 6.6.1, with our DFT code for the band gap and the permittivities, and pydefect 0.10.1 for the correction"}, "notes": ["Charges from +1 to −1 were calculated, in a supercell of 90 atoms whose images lie 10.8 Å apart. There, at one mean-value k-point, away from Γ, VASP relaxed twelve defect structures with PBEsol, and then, with r²SCAN, the best at each charge that the defect held. A relaxation stops, often at its first step in the second functional, once it is predicted to gain under 4 meV more in the first or 8 meV in the second, and that gain is counted. One that runs out of steps may have up to 50 meV left. The size correction (after Kumagai and Oba) uses a static permittivity of 5.4 to 6.7 by axis. Of two sites it is on the one that is lowest at a charge of +1, by 0.22 eV in PBEsol. Its other charges were started only there, and on another site its levels may differ.", "The remaining notes are on the crystal's structure and ground state.", "The gap in r²SCAN is typically 20 to 30% too narrow, by our tests."], "caution": "Some of these results are doubtful; see the notes after them.", "values": {"stable_charges": null, "transition_levels": null}, "structure": {"cell": {"a": 6.728, "b": 6.878, "c": 9.449, "alpha": 86.91, "beta": 70.04, "gamma": 75.55}, "sites": [["K", "2i", 0.1588, 0.4648, 0.1628], ["Na", "2i", 0.2274, 0.9273, 0.8294], ["Na", "2i", 0.2851, 0.2166, 0.4869], ["P", "2i", 0.237, 0.7448, 0.4763], ["P", "2i", 0.2931, 0.9547, 0.1942], ["P", "2i", 0.3746, 0.3877, 0.7811], ["O", "2i", 0.0623, 0.6496, 0.5671], ["O", "2i", 0.1492, 0.8723, 0.3503], ["O", "2i", 0.1576, 0.0042, 0.0963], ["O", "2i", 0.248, 0.2659, 0.7386], ["O", "2i", 0.2583, 0.5785, 0.8697], ["O", "2i", 0.3326, 0.867, 0.548], ["O", "2i", 0.3943, 0.1067, 0.2294], ["O", "2i", 0.4317, 0.5682, 0.3662], ["O", "2i", 0.479, 0.7483, 0.1264]], "relaxed_in": "r²SCAN", "starting_structure": "a measured one from the Crystallography Open Database"}, "ground_state": {"method": "r²SCAN", "program": "our DFT code", "energy_above_hull_meV_per_atom": 1, "magnetic_order": "none"}, "notes_on_the_results": {"notes": ["VASP then ran HSE06 on four of the defect's structures and on the perfect cell, with the atoms held. Those are the states that were stable in r²SCAN or might become so, and the hybrid hasn't tested any other charge. The valence-band top is the perfect cell's highest level, moved by r²SCAN's step from its k-point to the true top, and the gap of 7.2 eV is HSE06's by our DFT code.", "Its levels in HSE06 aren't settled, since not every run finished soundly.", "Counting from the valence-band top, the study from r²SCAN's energies, in the same gap, has (+1/−1) at 4.68 eV.", "These further numbers aren't settled. By HSE06's own states, at +1, 0 and −1, (+1/−1) lies 2.35 eV below the conduction-band bottom, and the metastable (+1/0) lies 0.95 eV below the conduction-band bottom."], "on_the_method": {"known_error": "Twenty donors' levels were 0.13 eV from measured ones on average, but the eight deeper than 0.1 eV were 0.3 off and the worst 1.2."}}, "run_times": {"this_property": ["Our DFT code, r²SCAN single point (30 atoms, 24 k-points): 23 s on 4 vCPUs (AMD EPYC).", "Our DFT code, HSE06 single point with band energies (30 atoms, 18 k-points, bands at 3 k-points): 2.1 min on 16 vCPUs (AMD EPYC).", "Our DFT code, r²SCAN single point with band energies (30 atoms, 60 k-points, bands at 4 k-points): 13 s on 16 vCPUs (AMD EPYC).", "Our DFT code, r²SCAN DFPT Γ-point phonons, permittivity and Born charges with their ground state (30 atoms, 24 k-points, further k-points of its own for the field's response): 87 s on 16 vCPUs (AMD EPYC).", "pydefect, finite-size charge corrections, 21 runs: 2 to 3 s each on 4 vCPUs, summing to 52 s.", "Its runs, timed or not, include those on the perfect crystal, and the semilocal search for the defect's structures."]}}